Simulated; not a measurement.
{"material": "amorphous SiO₂/largely crystalline HfO₂ with an oxide layer of 75% Y and 25% Sc", "family": "dipole layers between amorphous silica and largely crystalline hafnia", "design": {"dopant": "Y", "codopant": "Sc", "share": 25}, "added_cations_1e14_per_cm2": {"Sc": 1.81, "Y": 5.44}, "method": "Learned potentials made this structure. NEP89 quenched the two films, and PET-MAD relaxed them, and then, with every mass set to 25 u, melted the middle of the stack at 5000 K, held it at 3200 K for 4.5 ps, cooled it to 1400 K in 9 ps and then to 100 K, and relaxed it. r²SCAN at 500 eV (PAW, Γ point, dipole correction) then relaxed it for up to 12 steps, towards 0.12 eV/Å. Atoms tagged 0 stayed where the potentials put them, and those tagged 2 moved as one body. The undoped stacks' and crystalline oxides' values were calculated beforehand in the DFT code, with the same PAW files. A threshold shift is the vacuum step of a blank, which is the same stack with a layer of HfO₂, less this stack's.", "check_against_measurements": "This method missed its check: for six elements, differences between mean shifts were 0.32 V off, where 0.25 was allowed and predicting no change gives 0.44. That supports a large change's direction, and not its size. The other quantities are unchecked. Measured with Sc alone, in other stacks: −0.05 V for a whole film of its oxide, with fixed charge taken out (Adachi et al., ECS Transactions 11(4), 157, 2007). Measured with Y alone, in other stacks: −0.14 V for 0.1 nm of its oxide, and −0.22 V for 0.7 nm (Zheng et al., IEEE Transactions on Electron Devices, 2022).", "limits": "There is no silicon channel, gate metal or fixed charge, and the layer was put at the interface by hand. The potentials have no explicit long-range electrostatics. PET-MAD's energies favour large dipoles more than r²SCAN's do, so it probably exaggerates differences between layers. The slab's free faces can set its gap. The melt's height is fixed by an assumed volume for each oxide, which the added thickness mostly repeats.", "note": "This is one small glass. Its step scatters from glass to glass by 0.6 to 1.2 V, depending on the layer, so only the mean of many is a prediction. A state's shares are as the DFT code divides it among the atoms, and another division would give other shares.", "zero_of_the_shifts": "The blank only adds HfO₂ to HfO₂, which should shift nothing, yet its vacuum step lies 0.26 ± 0.05 V from that of the stack with no layer, for an unknown cause. So the zero of these shifts is unsure by about that much, and those from the blank were mostly more negative than the measured ones.", "threshold_shift_of_all_cells_V": {"mean": -0.371, "standard_error": 0.071, "cells": 128, "mean_from_the_stack_with_no_layer": -0.106}, "r2SCAN": {"vacuum_step_hafnia_less_silica_eV": -0.401, "slab_gap_eV": 3.884, "highest_filled_state_shares": {"O": 0.95, "Si": 0.0, "Hf": 0.05, "Y": 0.0, "Sc": 0.0}, "lowest_empty_state_shares": {"O": 0.44, "Si": 0.02, "Hf": 0.04, "Y": 0.45, "Sc": 0.05}, "threshold_shift_V": -1.099, "largest_force_left_eV_per_angstrom": 0.817, "dopants": {"Sc": {"effective_coordination_number": 5.16, "oxygen_bond_angstrom": 2.069, "share_of_its_oxygens_on_Si": 0.27, "share_of_its_oxygens_on_Hf": 0.82}, "Y": {"effective_coordination_number": 5.04, "oxygen_bond_angstrom": 2.251, "share_of_its_oxygens_on_Si": 0.37, "share_of_its_oxygens_on_Hf": 0.7}}, "Si_O_Si_bridges": 44, "oxygens_on_one_Si": 9, "O_O_bonds": 0}, "structure_from_the_learned_potentials": {"cell_angstrom": [10.5, 10.5, 29.0], "elements": "O Si O O O O Si O O O Si O O O Si O O Si O Si O Si O O O Si O Si Si O Si Si O O O O Si O O O O O Si O O O O O Si Si Si Si O O O O O O O O Si O O Si Si Si O O Si O Si O O Hf O Hf Hf Hf Hf O Hf O Hf Hf O O Hf O Hf O Hf O Hf O O Hf O O O Hf O Hf O O O O O O O O O O Hf O O O O O O O O O O O Hf Hf Hf O Hf O O Hf O O O O Hf O Hf O Hf O O O Y O O Sc Y Sc O Y Y O O O Y O Y O O O O O", "tags": "01010000100110100100010101110100001000111101111011010101101111101001001111221122122112121211222211111221222112212122211112221221111212111222212111111111111111111111", "positions_angstrom": [[2.121, 7.28, 5.232], [6.357, 8.543, 9.957], [10.264, 1.556, 7.967], [4.765, 0.591, 12.324], [2.691, 8.242, 7.721], [8.355, 8.876, 6.786], [4.831, 10.38, 6.115], [0.05, 10.174, 6.006], [0.506, 1.977, 14.842], [6.27, 8.581, 8.354], [0.687, 0.964, 6.743], [0.717, 6.365, 12.343], [1.331, 2.723, 10.051], [10.127, 7.461, 5.603], [10.48, 7.04, 10.999], [0.096, 8.623, 8.018], [5.405, 4.219, 6.381], [5.046, 5.995, 10.132], [1.073, 3.748, 7.571], [0.381, 2.865, 8.726], [3.674, 9.359, 5.537], [9.042, 4.402, 10.672], [3.021, 3.514, 5.708], [7.623, 9.252, 10.689], [0.8, 4.905, 5.248], [6.357, 4.188, 12.108], [7.05, 7.146, 15.149], [4.294, 2.092, 12.765], [0.868, 6.426, 5.815], [5.188, 4.775, 11.208], [1.425, 3.586, 5.996], [3.498, 0.993, 8.338], [4.831, 1.484, 5.641], [4.603, 10.494, 7.708], [5.07, 9.3, 10.497], [6.742, 6.724, 6.624], [9.913, 8.779, 6.556], [4.023, 2.496, 7.94], [3.357, 0.652, 9.911], [9.81, 4.036, 12.045], [8.459, 10.044, 13.173], [7.542, 3.906, 11.037], [6.857, 8.356, 6.868], [3.67, 6.657, 10.531], [9.32, 6.013, 10.49], [9.574, 3.644, 9.36], [6.307, 7.0, 10.444], [1.055, 6.288, 7.434], [0.357, 4.839, 12.987], [6.712, 6.793, 13.606], [1.317, 7.613, 8.324], [8.442, 8.886, 12.039], [0.813, 2.128, 5.593], [9.927, 8.458, 11.522], [2.126, 0.716, 7.485], [8.055, 4.782, 16.394], [1.716, 4.047, 12.581], [6.137, 9.443, 5.872], [1.327, 1.45, 12.427], [1.145, 7.271, 9.906], [3.936, 10.215, 11.128], [3.492, 2.709, 11.52], [10.299, 4.95, 14.477], [5.452, 5.758, 6.995], [1.754, 1.29, 14.038], [3.242, 7.932, 6.203], [4.287, 6.706, 6.388], [2.835, 9.344, 11.857], [4.372, 2.923, 6.397], [5.309, 5.519, 8.601], [1.873, 2.738, 11.579], [7.843, 7.525, 12.712], [6.58, 2.096, 17.882], [7.721, 5.884, 18.451], [2.646, 3.434, 21.747], [4.396, 4.848, 22.233], [4.383, 5.872, 18.359], [9.762, 3.182, 19.673], [4.396, 10.096, 22.247], [6.151, 5.96, 21.953], [6.079, 8.551, 19.601], [9.645, 3.43, 21.751], [0.896, 4.846, 22.233], [2.711, 8.641, 19.544], [4.386, 4.571, 20.098], [2.646, 0.708, 21.951], [9.622, 8.437, 19.61], [4.395, 8.722, 23.718], [1.732, 8.482, 16.056], [7.892, 3.473, 23.706], [4.823, 7.538, 15.718], [5.359, 1.818, 15.653], [9.647, 2.18, 23.335], [2.645, 8.682, 21.763], [4.393, 3.476, 23.704], [0.897, 10.094, 22.247], [1.584, 10.284, 14.618], [7.922, 9.835, 20.146], [0.931, 2.091, 19.965], [0.883, 5.763, 18.313], [9.601, 9.81, 18.186], [7.898, 4.846, 22.237], [0.896, 6.28, 23.764], [4.294, 7.303, 19.809], [4.397, 1.037, 23.763], [6.143, 3.436, 21.749], [6.144, 8.684, 21.763], [0.827, 4.641, 20.119], [6.04, 4.583, 18.231], [0.897, 1.036, 23.765], [0.899, 3.475, 23.704], [2.128, 9.648, 17.721], [2.647, 7.427, 23.342], [2.524, 1.814, 17.971], [7.902, 6.28, 23.767], [9.646, 0.703, 21.956], [6.148, 0.708, 21.953], [0.962, 9.825, 20.12], [10.055, 4.318, 17.939], [7.988, 2.029, 19.989], [0.996, 6.661, 16.478], [9.648, 5.958, 21.949], [9.644, 8.68, 21.762], [4.396, 6.281, 23.762], [6.181, 3.127, 19.668], [7.895, 10.094, 22.249], [6.147, 2.184, 23.334], [1.002, 7.379, 19.49], [2.72, 3.131, 19.564], [7.988, 4.6, 19.997], [3.447, 7.567, 17.368], [2.647, 2.185, 23.332], [4.324, 9.829, 19.989], [2.645, 5.96, 21.948], [2.641, 4.749, 18.184], [5.228, 9.504, 15.747], [7.984, 0.626, 18.518], [7.897, 1.035, 23.768], [9.648, 7.426, 23.342], [0.897, 8.722, 23.718], [6.148, 7.429, 23.344], [4.498, 2.073, 19.551], [7.892, 8.72, 23.72], [7.828, 7.354, 19.873], [3.1, 7.374, 12.466], [6.318, 9.963, 18.18], [8.394, 1.075, 15.546], [9.841, 10.491, 14.664], [4.574, 0.809, 17.602], [0.89, 0.652, 18.522], [4.745, 5.527, 16.204], [6.442, 0.344, 14.665], [9.355, 6.666, 15.695], [9.682, 1.84, 17.985], [9.392, 6.915, 17.948], [5.165, 7.242, 13.466], [9.592, 3.08, 16.129], [3.261, 1.956, 14.034], [6.073, 3.829, 16.144], [10.219, 8.685, 15.392], [6.135, 7.14, 17.98], [6.858, 5.169, 13.315], [3.019, 7.769, 14.728], [5.711, 2.913, 12.967]]}, "structure_after_r2SCAN": {"cell_angstrom": [10.5, 10.5, 29.0], "elements": "O Si O O O O Si O O O Si O O O Si O O Si O Si O Si O O O Si O Si Si O Si Si O O O O Si O O O O O Si O O O O O Si Si Si Si O O O O O O O O Si O O Si Si Si O O Si O Si O O Hf O Hf Hf Hf Hf O Hf O Hf Hf O O Hf O Hf O Hf O Hf O O Hf O O O Hf O Hf O O O O O O O O O O Hf O O O O O O O O O O O Hf Hf Hf O Hf O O Hf O O O O Hf O Hf O Hf O O O Y O O Sc Y Sc O Y Y O O O Y O Y O O O O O", "tags": "01010000100110100100010101110100001000111101111011010101101111101001001111221122122112121211222211111221222112212122211112221221111212111222212111111111111111111111", "positions_angstrom": [[2.121, 7.28, 5.232], [6.395, 8.629, 9.935], [10.264, 1.556, 7.967], [4.784, 0.582, 12.443], [2.691, 8.242, 7.721], [8.355, 8.876, 6.786], [4.831, 10.38, 6.115], [0.05, 10.174, 6.006], [0.091, 1.818, 14.465], [6.27, 8.581, 8.354], [0.687, 0.964, 6.743], [0.536, 6.295, 12.232], [1.433, 2.709, 9.954], [10.127, 7.461, 5.603], [10.378, 7.022, 10.894], [0.096, 8.623, 8.018], [5.405, 4.219, 6.381], [5.008, 6.166, 10.032], [1.073, 3.748, 7.571], [0.381, 2.865, 8.726], [3.674, 9.359, 5.537], [8.873, 4.453, 10.505], [3.021, 3.514, 5.708], [7.757, 9.296, 10.476], [0.8, 4.905, 5.248], [6.181, 4.352, 11.93], [6.861, 7.51, 14.783], [4.332, 2.045, 13.176], [0.868, 6.426, 5.815], [4.934, 5.007, 11.173], [1.425, 3.586, 5.996], [3.498, 0.993, 8.338], [4.831, 1.484, 5.641], [4.603, 10.494, 7.708], [5.231, 9.497, 10.548], [6.742, 6.724, 6.624], [9.913, 8.779, 6.556], [4.023, 2.496, 7.94], [3.415, 0.719, 9.915], [9.585, 4.049, 11.89], [8.373, 10.109, 12.981], [7.32, 4.081, 10.786], [6.857, 8.356, 6.868], [3.675, 6.98, 10.136], [9.217, 6.058, 10.299], [9.544, 3.637, 9.296], [6.308, 7.087, 10.441], [1.055, 6.288, 7.434], [0.253, 4.725, 12.766], [6.624, 6.993, 13.251], [1.317, 7.613, 8.324], [8.519, 8.972, 11.857], [0.813, 2.128, 5.593], [10.004, 8.505, 11.402], [2.126, 0.716, 7.485], [7.775, 4.867, 15.753], [1.61, 4.001, 12.338], [6.137, 9.443, 5.872], [1.26, 1.363, 12.212], [1.138, 7.224, 9.898], [4.006, 10.319, 11.157], [3.569, 2.595, 11.756], [10.225, 4.753, 14.262], [5.452, 5.758, 6.995], [1.491, 1.239, 13.84], [3.242, 7.932, 6.203], [4.287, 6.706, 6.388], [2.869, 9.414, 11.77], [4.372, 2.923, 6.397], [5.309, 5.519, 8.601], [1.982, 2.636, 11.492], [7.922, 7.591, 12.497], [6.468, 2.209, 17.081], [7.56, 5.854, 17.805], [2.497, 3.402, 21.064], [4.248, 4.816, 21.55], [4.196, 5.821, 17.832], [9.581, 3.139, 19.032], [4.247, 10.063, 21.563], [6.002, 5.928, 21.269], [5.954, 8.559, 18.923], [9.496, 3.398, 21.068], [0.747, 4.814, 21.55], [2.567, 8.542, 18.913], [4.207, 4.506, 19.455], [2.497, 0.676, 21.267], [9.453, 8.467, 18.905], [4.246, 8.69, 23.035], [1.619, 8.411, 15.571], [7.744, 3.441, 23.022], [4.69, 7.51, 15.318], [5.199, 1.752, 14.712], [9.498, 2.148, 22.652], [2.497, 8.65, 21.08], [4.244, 3.444, 23.02], [0.748, 10.062, 21.563], [1.407, 10.251, 14.462], [7.816, 9.811, 19.392], [0.768, 2.045, 19.348], [0.708, 5.732, 17.696], [9.524, 9.807, 17.388], [7.749, 4.814, 21.553], [0.747, 6.248, 23.08], [4.199, 7.263, 19.27], [4.248, 1.005, 23.08], [5.995, 3.404, 21.066], [5.995, 8.651, 21.08], [0.687, 4.572, 19.449], [5.867, 4.606, 17.619], [0.748, 1.004, 23.082], [0.75, 3.442, 23.02], [2.106, 9.694, 17.179], [2.498, 7.395, 22.659], [2.306, 1.843, 17.316], [7.753, 6.248, 23.083], [9.497, 0.671, 21.272], [6.0, 0.676, 21.269], [0.757, 9.772, 19.446], [9.732, 4.396, 17.356], [7.799, 1.987, 19.236], [0.845, 6.568, 15.885], [9.499, 5.926, 21.265], [9.496, 8.648, 21.078], [4.248, 6.249, 23.079], [6.032, 3.079, 18.967], [7.746, 10.062, 21.565], [5.998, 2.152, 22.65], [0.826, 7.343, 18.846], [2.538, 3.105, 18.918], [7.824, 4.567, 19.343], [3.162, 7.492, 16.953], [2.498, 2.152, 22.649], [4.166, 9.816, 19.239], [2.496, 5.928, 21.264], [2.465, 4.714, 17.56], [4.668, 9.52, 15.365], [7.819, 0.635, 17.67], [7.748, 1.003, 23.085], [9.499, 7.394, 22.659], [0.748, 8.689, 23.035], [5.999, 7.397, 22.661], [4.342, 2.04, 18.844], [7.743, 8.688, 23.036], [7.638, 7.327, 19.194], [2.952, 7.383, 12.102], [6.168, 9.973, 17.461], [8.033, 0.734, 15.435], [9.649, 10.388, 14.601], [4.135, 0.573, 17.091], [0.734, 0.642, 17.896], [4.53, 5.509, 15.61], [6.272, -0.052, 14.316], [9.239, 6.631, 15.108], [9.584, 1.86, 17.355], [9.212, 6.962, 17.309], [5.097, 7.473, 13.058], [9.263, 3.133, 15.613], [2.89, 1.995, 14.087], [5.854, 3.818, 15.5], [10.139, 8.532, 14.802], [5.884, 7.156, 17.311], [6.79, 5.382, 13.056], [2.864, 7.638, 14.294], [5.662, 3.166, 12.904]]}, "run_times": ["melt and quench of 2 cells with the learned potential PET-MAD, 64 runs (164 atoms): 2,374 to 6,176 s each on 4 vCPUs (AMD EPYC, Intel Xeon).", "r²SCAN relaxation, 128 runs (164 atoms): 116 to 1,543 s each on 16 vCPUs (AMD EPYC, Intel Xeon).", "HSE06 single point, 4 runs (164 atoms): 417 to 856 s each on 16 vCPUs (AMD EPYC, Intel Xeon)."]}